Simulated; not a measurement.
{"formula": "In2Te3", "space_group": "R-3m", "property": "electron–phonon coupling and superconductivity", "method": {"name": "An attempt at harmonic phonons and their coupling to the electrons by linear response in r²SCAN, without spin–orbit coupling", "program": "dft", "known_error": "In our tests, several metals that have been made had an imaginary phonon in PBEsol, and of the 48 that didn't, three had one in r²SCAN."}, "notes": ["The second relaxation and the linear response have no dispersion forces.", "The remaining notes are on the crystal's structure and ground state.", "A real form can lie above another if it is made at high pressure or temperature. DFT can also misrank two forms, as r²SCAN puts rutile above anatase, and hcp Co above bcc."], "caution": "The crystal's structure or ground state is in some doubt; see the notes after the results.", "structure": {"cell": {"a": 4.265, "c": 29.464}, "sites": [["In", "6c", 0, 0, 0.3998], ["Te", "3a", 0, 0, 0], ["Te", "6c", 0, 0, 0.2163]], "relaxed_in": "r²SCAN+rVV10", "starting_structure": "a calculated one from the Materials Project"}, "values": {"electron_phonon_coupling_lambda": null, "superconducting_temperature_K": null}, "ground_state": {"method": "r²SCAN+rVV10", "program": "dft", "energy_above_hull_meV_per_atom": 50, "magnetic_order": "none"}, "notes_on_the_results": {"notes": ["No value is given. In r²SCAN it has an imaginary harmonic phonon, of 7.1i meV at Γ. The crystal may distort, or be held by its atoms' own motion, or the functional may be wrong. Over the two modes of that frequency, Te has 85% of the atoms' mean square displacement and In 15%. That displacement is 100% in the plane of a and b. Of the mean square motion between Te and its nearest neighbours (In), 31% is along the bonds and the rest across them. The run stops at the first phonon past about 2.5i meV, so any that it hadn't reached may be more strongly imaginary. For the linear response, the crystal was first relaxed again in r²SCAN, where its volume is 3.5% larger and its cell's proportions change by 2%.", "The remaining notes are on the crystal's structure and ground state.", "The crystal lies 50 meV per atom above another structure of this formula, one from our own calculations in space group Cc."]}, "run_times": {"this_property": ["r²SCAN single point (5 atoms, 64 k-points): 5 s on 4 vCPUs (AMD EPYC).", "r²SCAN relaxation (5 atoms, 338 k-points, 6 steps): 18 s on 4 vCPUs (AMD EPYC).", "r²SCAN relaxation (5 atoms, 722 k-points, 6 steps): 12 s on 16 vCPUs (AMD EPYC).", "r²SCAN DFPT electron–phonon coupling with its ground state, Boltzmann resistivity and Eliashberg equations, stopped early after an imaginary phonon (5 atoms, 128 k-points, 16-point q-mesh): 2.2 min on 16 vCPUs (AMD EPYC).", "Together these used 40 vCPU-minutes."]}}